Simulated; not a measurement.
{"formula": "HgBeS2", "space_group": "I-42d", "property": "point defect", "of": {"defect": "La on Hg's site"}, "method": {"name": "HSE06 supercell at one k-point, with the atoms held where r²SCAN left them after a search in PBEsol, and corrected for its size", "program": "VASP 6.6.1, with our DFT code for the band gap and the permittivities, and pydefect 0.10.1 for the correction"}, "notes": ["Charges from +1 to −1 were calculated, in a supercell of 48 atoms whose images lie 10.1 Å apart. There, at one mean-value k-point, away from Γ, VASP relaxed twelve defect structures with PBEsol, and then, with r²SCAN, the best at each charge that the defect held. A relaxation stops, often at its first step in the second functional, once it is predicted to gain under 4 meV more in the first or 8 meV in the second, and that gain is counted. One that runs out of steps may have up to 50 meV left. The size correction (after Kumagai and Oba) uses a static permittivity of 12.8 to 19.1 by axis.", "Where La has a partly filled d or f shell, its levels are less sure, since its structures and spins come from semilocal functionals, and a hybrid too can misplace such a shell.", "Only the nearest neighbours are listed, so longer bonds may be left out.", "The remaining notes are on the crystal's structure and ground state.", "The gap in r²SCAN is typically 20 to 30% too narrow, by our tests."], "caution": "Some of these results are doubtful; see the notes after them.", "structure": {"cell": {"a": 5.481, "c": 10.228}, "sites": [["Hg", "4a", 0, 0, 0], ["Be", "4b", 0, 0, 0.5], ["S", "8d", 0.3182, 0.25, 0.125]], "relaxed_in": "r²SCAN", "starting_structure": "a calculated one from the Alexandria database"}, "values": {"host_band_gap_eV": 2.5, "stable_charges": [1, 0, -1], "further_charges_may_be_stable": true, "transition_levels": [{"charges": "+1/0", "above_valence_band_eV": 2.48, "below_conduction_band_eV": 0.02, "kind": "shallow donor"}, {"charges": "0/-1", "above_valence_band_eV": 2.48, "below_conduction_band_eV": 0.01}]}, "ground_state": {"method": "r²SCAN", "program": "our DFT code", "energy_above_hull_meV_per_atom": 45, "magnetic_order": "none"}, "notes_on_the_results": {"notes": ["VASP then ran HSE06 on four of the defect's structures and on the perfect cell, with the atoms held. Those are the states that were stable in r²SCAN or might become so, with any other spin that lay lowest in PBEsol but that neither of the two could hold, and the hybrid hasn't tested any other charge. The valence-band top is the perfect cell's highest level, moved by r²SCAN's step from its k-point to the true top, and the gap of 2.5 eV is HSE06's by our DFT code. These values leave out spin–orbit coupling, which hardly changes the ground state's gap.", "As the Fermi level rises through the gap, the defect's charge goes from +1 to 0, then −1. (+1/0) is shallow: no deeper state of its electron was found, and a hydrogen-like model with a calculated band mass of 0.26 free-electron masses binds it by roughly 0.016 eV. (0/−1) lies 2.48 eV above the valence-band top and 0.01 eV below the conduction-band bottom.", "Counting from the valence-band top, the study from r²SCAN's energies, in the same gap, has (+1/0) at 2.20 eV. That study's energy at a charge of 0 isn't plain r²SCAN's, whose self-interaction tends to spread a carrier. The trapped electron's energy is taken from its orbital, as calculated in the same structure without that carrier. Not all of that study's levels are settled.", "At a charge of +1, it has 4 S at 2.73 to 2.76 Å, where Hg had 4 S at 2.56 Å. At a charge of −1, it has 6 S at 2.67 to 3.24 Å, 1 Hg at 2.90 Å and 2 Be at 3.11 to 3.21 Å, where Hg had 4 S at 2.56 Å (of which 1 S is now 3.95 Å away), and lies 1.6 Å off the site, and one Hg atom has moved 0.8 Å off its site.", "No starting structure put a second electron into the first one's distortion, so a state with two may lie lower than any here, which would deepen its level or add one.", "A shallow level's depth isn't the hybrid's own, since the model takes its mass and permittivity from the study in r²SCAN. The level (0/−1) lies so near the conduction-band bottom that the charge −1 may not be stable. HSE06 often makes so wide a gap too narrow, by a few tenths of an eV or, in the widest, by over 2 eV, so levels may lie further from one edge or both than is given, and one just inside the true gap may be missed."], "on_the_method": {"known_error": "Twenty donors' levels were 0.13 eV from measured ones on average, but the eight deeper than 0.1 eV were 0.3 off and the worst 1.2."}}, "run_times": {"this_property": ["Our DFT code, r²SCAN single point (8 atoms, 75 k-points): 5 s on 4 vCPUs (Intel Xeon).", "Our DFT code, HSE06 single point with band energies (8 atoms, 75 k-points, bands at 1 k-point): 31 s on 16 vCPUs (Intel Xeon).", "Our DFT code, r²SCAN single point with band energies (8 atoms, 147 k-points, bands at 4 k-points): 4 s on 4 vCPUs (AMD EPYC 9R45).", "Our DFT code, r²SCAN DFPT Γ-point phonons, permittivity and Born charges with their ground state (8 atoms, 5×5×5 k-mesh, further k-points of its own for the field's response): 23 s on 16 vCPUs (AMD EPYC).", "Our DFT code, r²SCAN DFPT Γ-point phonons with their ground state (8 atoms, 432 k-points): 28 s on 16 vCPUs (AMD EPYC).", "pydefect, finite-size charge corrections, 20 runs: 1 to 4 s each on 4 vCPUs, summing to 39 s.", "Its runs, timed or not, include those on the perfect crystal, and the semilocal search for the defect's structures."]}}